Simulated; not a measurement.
{"formula": "KNa2LiBr4", "space_group": "Cmcm", "property": "refractive index and optical absorption", "method": {"name": "r²SCAN+rVV10 by independent particles, moved to HSE06's gap, without excitons, local fields, phonons or spin–orbit coupling", "program": "dft", "known_error": "In our tests on 54 crystals with direct gaps over 1.2 eV, it missed the refractive index measured below the gap by 3% on average, while Abbe numbers were about a quarter too high, and absorption near the edge was often only half the measured."}, "notes": ["The onsets rest on HSE06's gap, which is too narrow in such halides, and leave out excitons, which lower a real edge and so take back part of that error. In our tests on five, that gap lay from 1.5 eV under the measured edge of absorption to 0.3 above it.", "The remaining notes are on the crystal's structure and ground state.", "The gap of a halide in r²SCAN+rVV10 is typically 25 to 35% too narrow, by our tests."], "caution": "Some of these results are doubtful; see the notes after them.", "values": {"refractive_index_at_long_wavelengths": 1.67, "electronic_permittivity": 2.8, "refractive_index_at_589_nm": 1.7, "birefringence_at_long_wavelengths": 0.002, "birefringence_at_589_nm": 0.001, "abbe_number": 38, "onset_of_direct_absorption_at_1_per_μm_eV": 5.59, "onset_above_band_gap_eV": 0.09, "onset_of_direct_absorption_at_10_per_μm_eV": 6.39, "direct_absorption_at_589_nm_per_μm": 0, "efficiency_of_an_ideal_solar_cell_0.5_μm_thick_by_direct_absorption_percent": 0.0}, "structure": {"cell": {"a": 4.229, "b": 14.231, "c": 14.532}, "sites": [["K", "4c", 0, 0.1165, 0.25], ["Na", "8f", 0, 0.3707, 0.0504], ["Li", "4c", 0, 0.8447, 0.25], ["Br", "4a", 0, 0, 0], ["Br", "4c", 0, 0.44, 0.25], ["Br", "8f", 0, 0.263, 0.618]], "relaxed_in": "r²SCAN+rVV10", "starting_structure": "a calculated one from the Alexandria database"}, "ground_state": {"method": "r²SCAN+rVV10", "program": "dft", "energy_above_hull_meV_per_atom": 17, "magnetic_order": "none"}, "notes_on_the_results": {"notes": ["Every transition is moved up by 0.54 eV, which makes the least direct gap 5.51 eV, as in HSE06. That is also its band gap.", "The transition across r²SCAN+rVV10's least direct gap, at Γ, is allowed: its Kane energy 2|p|²/m is 2.21 eV, as a mean over polarisations (0.00 along a, 0.00 along b and 6.6 along c). Another strong transition lies only 0.11 eV higher, and isn't counted.", "Some polarisation reaches 1 per μm at 5.52 eV, and at 5.64 eV all of them do, a spread of 0.12 eV. By axis, it is first reached at 5.63 eV along a, 5.64 eV along b and 5.52 eV along c.", "Up to 13 eV, the mean ε₂, smoothed by 0.1 eV, has a peak of 5.1 at 8.6 eV.", "Spin–orbit coupling, which is left out, narrows the least direct gap by 0.14 eV, and may move the onsets by as much."]}, "run_times": {"this_property": ["HSE06 single point with band energies (16 atoms, 12 k-points, bands at 3 k-points): 9 s on 16 vCPUs (AMD EPYC).", "r²SCAN+rVV10 single point with independent-particle optics (16 atoms, 48 k-points, 24-point k-mesh for the optics, 137 bands, k·p interpolation between the k-points): 50 s on 4 vCPUs (AMD EPYC).", "r²SCAN+rVV10 single point with independent-particle optics (16 atoms, 48 k-points, 1 k-point for the optics, 44 empty bands): 21 s on 4 vCPUs (AMD EPYC).", "Together these used 7.1 vCPU-minutes."]}}